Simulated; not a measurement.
{"formula": "Ba3BeZr6Cl18", "space_group": "R-3c", "property": "orbital make-up of the electronic states", "method": {"name": "r²SCAN+rVV10, with Löwdin's projections of the states", "program": "our DFT code", "known_error": "In our tests on 61 crystals, our DFT code and VASP agreed within 0.05 eV on a centre and 1 point on a share nine times in ten, but another choice of orbitals often changes a share by 10 to 60% of itself, and typically moves a centre by 0.1 eV, or by 0.3 for an early metal's d and 0.7 for a metal's p."}, "notes": ["Our DFT code projects the states on free atoms' orbitals, made orthogonal by Löwdin's method, and our own script averages over energy, so counts and shares are approximate.", "A shell's centre is the mean energy of the middle 80% of its filled states, over all its element's atoms, and its marks are the means around their 10% and 90% points. Its count includes its share of the bonds, so a formally empty shell has one too.", "Energies are from the valence-band top, and states are counted down to −17 eV. A shell may have gaps between its marks, so its centre is a mean and needn't be a level. Weight in a distant band can pull a mark far out, and the centre too.", "The shares of the highest filled and the lowest empty state are means over any states that are degenerate with them. Those within 0.3 eV can differ, since a flatter band nearby can outweigh that state.", "The rest of the states lies in shells that aren't named, such as most elements' outer s, or in no orbital, as between the atoms. Most metals' empty p shells aren't projected on, so their neighbours' counts and shares take in part of that weight.", "The empty d shell of Ba is projected on for the shares, and not for the counts.", "The d shell of Ba is wide enough to take in part of the neighbours' states, so its weight in the filled states can be too high.", "These states are calculated without spin–orbit coupling, which would split Ba 5p.", "The remaining notes are on the crystal's structure and ground state.", "The gap of a halide in r²SCAN+rVV10 is typically 25 to 35% too narrow, by our tests."], "values": {"filled_shells": {"Ba 5p": {"electrons_per_atom": 6.0, "centre_eV": -13.98, "lower_mark_eV": -14.3, "upper_mark_eV": -13.7}, "Zr 4d": {"electrons_per_atom": 2.8, "centre_eV": -2.53, "lower_mark_eV": -6.8, "upper_mark_eV": -0.1}, "Cl 3p": {"electrons_per_atom": 5.5, "centre_eV": -4.69, "lower_mark_eV": -5.9, "upper_mark_eV": -3.5}}, "shares_within_0.3_eV_of_the_valence_band_top_percent": {"Zr 4d": 89, "Cl 3p": 8, "Ba 5d": 1, "the rest": 3}, "shares_within_0.3_eV_of_the_conduction_band_bottom_percent": {"Zr 4d": 73, "Cl 3p": 18, "Ba 5d": 2, "the rest": 7}, "shares_of_the_highest_filled_state_percent": {"Zr 4d": 88, "Cl 3p": 9, "Ba 5d": 1, "the rest": 2}, "shares_of_the_lowest_empty_state_percent": {"Zr 4d": 73, "Cl 3p": 15, "Ba 5d": 1, "the rest": 11}}, "structure": {"cell": {"a": 9.693, "c": 52.185}, "sites": [["Ba", "6a", 0, 0, 0.25], ["Ba", "12c", 0, 0, 0.1113], ["Be", "6b", 0, 0, 0], ["Zr", "36f", 0.0164, 0.2053, 0.4746], ["Cl", "36f", 0.0173, 0.2174, 0.5578], ["Cl", "36f", 0.0256, 0.4456, 0.4473], ["Cl", "36f", 0.0979, 0.528, 0.8323]], "relaxed_in": "r²SCAN+rVV10", "starting_structure": "a calculated one from the Materials Project"}, "ground_state": {"method": "r²SCAN+rVV10", "program": "our DFT code", "energy_above_hull_meV_per_atom": 5, "magnetic_order": "none"}, "notes_on_the_results": {"notes": ["The highest energy at which Ba 5p holds most of the states is −13.62 eV, and the next band begins 7.05 eV above that."]}, "run_times": {"this_property": ["Our DFT code, r²SCAN+rVV10 single point with density of states, 2 runs (56 atoms, 3×3×3 k-mesh, 7×7×7 k-mesh for the density of states): 5.1 to 5.7 min each on 16 vCPUs (AMD EPYC).", "Of these, the runs added for the analysis of the shells (methods run: r²SCAN+rVV10) used 91 vCPU-minutes.", "Of these, the runs added for the analysis of the band edges (methods run: r²SCAN+rVV10) used 82 vCPU-minutes.", "A calculation may also rest on runs that weren't added for it."]}}